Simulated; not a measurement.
{"formula": "CoFeTa4O12", "space_group": "Cmmm", "property": "a calculation that gave no result", "of": {"calculation": "the electrons' response", "settings": {"functional": "hse06"}}, "method": {"name": "the electrons' response in HSE06, for the crystal as relaxed in r²SCAN+U (U = 2.3 eV on Co and 2.5 eV on Fe)", "program": "dft"}, "notes": ["The remaining notes are on the crystal's structure and ground state.", "In our tests on oxides, the gap in r²SCAN with a U missed measured ones by 0.5 eV on average, and was about as often too wide as too narrow.", "r²SCAN+U can choose the wrong magnetic order, or give one to a crystal that really has none."], "structure": {"cell": {"a": 6.718, "b": 6.745, "c": 9.182}, "sites": [["Co", "2a", 0, 0, 0], ["Fe", "2c", 0.5, 0, 0.5], ["Ta", "4k", 0, 0, 0.3302], ["Ta", "4l", 0, 0.5, 0.1685], ["O", "4h", 0.1889, 0, 0.5], ["O", "4i", 0, 0.3119, 0], ["O", "8n", 0, 0.2932, 0.32], ["O", "8o", 0.2046, 0, 0.1769]], "relaxed_in": "r²SCAN+U (U = 2.3 eV on Co and 2.5 eV on Fe)", "starting_structure": "a calculated one from the Materials Project"}, "ground_state": {"method": "r²SCAN+U", "program": "dft", "energy_above_hull_meV_per_atom": 0, "magnetic_order": "antiferromagnetic"}, "notes_on_the_results": {"notes": ["The hybrid's run starts from a semilocal one with whole bands filled, and that did not reach self-consistency, as can happen where it has no gap."]}, "run_times": {"this_calculation": ["HSE06 single point (36 atoms, 12 k-points, spin-polarised): 12 min on 16 vCPUs (Intel Xeon).", "HSE06 DFPT permittivity and Born charges with their ground state, with its SCF unconverged, 2 runs (36 atoms, 12 k-points, spin-polarised): 1.9 to 3.6 min each on 32 vCPUs (Intel Xeon).", "Together these used 6.2 vCPU-hours."]}}